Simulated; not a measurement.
{"defect": "a vacancy of N", "passivant": "H", "place": "1.9 Å into the h-BN from interface 1, monolayer WSe₂ under h-BN", "stack": "h-BN on monolayer WSe₂", "series": ["the passivants of one N vacancy (at N173, a vacancy of N) in a stack of h-BN on monolayer WSe₂, by the passivant"], "model": "The clean cell has 216 atoms and is 13.2 × 11.4 Å in the plane. It repeats 6 Å of monolayer WSe₂ and 10 Å of h-BN, with no vacuum. The periodic stack alternates unstrained monolayer WSe₂ with three layers of h-BN, which are turned to fit its cell and compressed by about 0.4%. No bond crosses the van der Waals gaps. Its atoms and its period were relaxed in r²SCAN+rVV10, from one relative shift of the layers.", "method": "Plane-wave PAW DFT in our DFT code, with waves that fade out about a cutoff of 510 eV and end at 561, the one k-point (¼, ¼, ¼) and 0.01 eV of Gaussian smearing. The meta-GGA r²SCAN and the screened hybrid HSE06 each relaxed all the atoms, at a fixed lattice. In this stack r²SCAN has rVV10 and HSE06 has D3(BJ), and the others have no dispersion. In the model that corrects for periodic images, the sheet has its bulk crystal's permittivities over one layer's spacing, and a further 0.6 Å of vacuum, with smoothed edges, parts it from the insulator on each side. That width was fitted to the far atoms' potentials in 58 charged states of such stacks with glasses, and in five with h-BN. The learned potential PET-MAD, which knows no charge, relaxed 66 starts of the bare defect and 88 with the passivant, and proposed their forms. Rough neutral single points, and then the relaxed states' orbitals, suggested which charges could be stable with the Fermi level between about -1.5 and 3.3 eV on HSE06's scale below. No charge past ±4 was tried, nor past ±2 in a cell that differs from the clean one only by an O atom or an added H. r²SCAN relaxed the likeliest forms, and any that were built by rule, with the charge +1, 0 or −1 when bare and +2, +1, 0, −2, −3 or −4 with the passivant. In each charge that the bare defect or the passivated one held, it also relaxed any new form among the lowest two that another learned potential found from those forms and 32 or more distortions. For the bare and the passivated defect that search had two rounds, whose starts and forms are counted together, repeats included. The second had more and other distortions, and handed up to twice as many forms to r²SCAN. HSE06 relaxed the lowest of them, and further starts. Each charge's lowest state was then solved again with a free spin and a search for lower electronic states. A charge counts only if it stays at the defect, and its periodic images are removed by this study's own solution of Komsa and Pasquarello's model for layered dielectrics. The single points are only of the charges that HSE06 holds. So small a cell can't show a shallow level. A layer's band edges are calculated apart, in the same functional on a k-mesh, and lined up by the potential at its inner atoms. They are the bulk material's, and lack a thin layer's confinement, though a monolayer's are those of the lone sheet. A crystal's have r²SCAN's shift from spin–orbit coupling, which nothing else has, and a glass's lie in the tails of its bands. No energy has vibrations or temperature.", "known_errors": "Against 10 measured activation energies of H₂'s reaction with dangling bonds and of the H's loss, with zero-point terms, HSE06 was 0.35 eV off on average (16% of their size). That missed our marks, but beat predicting no change between like cases. The others' mean misses were: HISS 0.36 eV (17%), r²SCAN 0.39 eV (18%). At the Si and Ge of a channel, its barriers counted from H₂ in the gas were on average 0.33 eV too low (21%), and its energies to free an H atom 0.48 eV too high (18%). Some of the measured barriers count from H₂ dissolved in the oxide, which could move that first error by 0.1 eV (6%) either way. Those are all in Si, SiGe, SiC or SiO₂, and no other material's, passivant's or step's energy was checked. r²SCAN's anharmonic X–H stretches were on average 2.6% from 12 measured ones, some of them on free surfaces. That failed our check, as it did no better between like cases than predicting no change. Against 10 measured levels of dangling bonds at Si and SiC under SiO₂, HSE06 was 0.58 eV off on average (28% of the gap). That failed our check, as it did no better between like cases than predicting no change. On Si its +1/0 levels were on average 0.31 eV too low (28%), and its 0/−1 levels 0.13 eV too high (12%). On SiC those of a C adatom over a second-layer C, which may not be the measured centre, were 2.01 eV too high (62%). Against 46 measured levels of main-group defects in bulk crystals, placed in the middle of such stacks' channels, HSE06 gave a value for 43, and was 0.13 eV off on average (7% of the gap). That missed our marks, but beat predicting no change between like cases. Against 24 measured levels of transition metals placed likewise, HSE06 was 0.18 eV off on average (13% of the gap). That passed our check. Against 9 measured levels in insulators, which are less surely assigned, HSE06 gave a value for 7, and was 0.54 eV off on average (8% of the insulator's calculated gap), mostly too low. That missed our marks, but beat predicting no change between like cases. Against 36 measured valence offsets at insulators, HSE06 was 0.73 eV off on average (36% of their size), mostly too low. That missed our marks, but beat predicting no change between like cases. HSE06's isotropic hyperfine couplings were a median of 22% from 9 measured ones. That missed our marks, but beat predicting no change between like cases. A 4×4 k-mesh moved r²SCAN's formation energies of seven defects by up to 0.03 eV (about 1%) in a stack on Si that is 12 Å wide, and a Si vacancy's by 0.18 eV (about 5%) in one of 11 Å. The search for forms had one round unless the method says two, and it can miss a lower one, above all in a glass. After one round, a harder search put some charge over 0.1 eV lower in r²SCAN in 18 of 70 random defects, by 0.55 eV on average (19% of those formation energies) and up to 1.3. After two, a third round did so in 8 of 50 others, by 0.47 eV on average (23% of those formation energies) and up to 1.0. A state with fewer than two unpaired electrons had our DFT code's light search for lower electronic states, and its standard one lowered none of 180 such states. In 139 defects, VASP's r²SCAN levels on the same structures differed by 0.02 eV on average (0.8% of the first layer's HSE06 gap). In 73 cases drawn at random, a wider search from another seed found a passivated form over 0.1 eV lower in r²SCAN for 21, by up to 3.44 eV (74% of its binding energy). In 69 cases, VASP's r²SCAN binding energy on the same structures differed by 0.03 eV on average (0.5%).", "notes": ["The lone interstitial: In HSE06's charge +1 it brings the new bond N155–H217. In HSE06's charge −1 it brings the new bonds B109–H217 and B159–H217. In HSE06's charge −1 the whole sheet has slid along the film, as only so small a cell allows. That is in its energy.", "At a level outside the gap of monolayer WSe₂, one of the two charges would in time give its carrier to those bands. It stays at the defect here, since this thin cell's gap is wider or its own atoms hold it.", "Bare: In HSE06's charge +1, 0 and −1 the whole sheet has slid along the film, as only so small a cell allows. That is in its energy.", "Bare: The defect may have further levels in its own layer's wider gap, since a charge whose orbital lies in the bands of monolayer WSe₂ can't be kept on it here.", "With the passivant: In HSE06 these atoms have left their sites in the clean stack, by up to 1.7 Å: in charge 0, H217. The energies and levels of such a charge include that rearrangement.", "With the passivant: In HSE06's charge +2, +1 and 0 the whole sheet has slid along the film, as only so small a cell allows. That is in its energy.", "With the passivant: The defect may have further levels in its own layer's wider gap, since a charge whose orbital lies in the bands of monolayer WSe₂ can't be kept on it here.", "With the passivant: In charge +1 it lies 0.8 Å into the h-BN from interface 1, monolayer WSe₂ under h-BN.", "With the passivant: In charge 0 it lies 0.4 Å into the h-BN from interface 1, monolayer WSe₂ under h-BN.", "Bare: In HSE06's charge +1, 0 and −1 the atoms that have moved or rebonded reach nearly or right across the cell, so that form may need its own periodic images. "], "conventions": "Edges, levels and orbitals count from each functional's own valence edge of monolayer WSe₂, where that layer comes nearest to the bare defect, though a lone interstitial inside that layer counts from the edge at its own place. A built-in field makes that edge vary with depth, which moves any energy that changes the charge. A binding energy is what it takes to remove the passivant, and a reaction energy is negative where passivation gives energy off. An energy at an edge or at mid-gap has the Fermi level there in monolayer WSe₂, and each defect in its lowest held charge. Atoms keep their numbers in the clean stack, added ones follow those, and z runs across the layers. Each near atom is at its periodic image nearest the defect, so a bond may cross the cell's edge. An IAO charge is an atom's charge in our DFT code's intrinsic atomic orbitals.", "band_edges_eV": {"HSE06": {"monolayer WSe₂": {"valence": 0.0, "conduction": 1.75}, "h-BN": {"valence": -1.52, "conduction": 4.01}}, "HISS": {"monolayer WSe₂": {"valence": 0.0, "conduction": 1.82}, "h-BN": {"valence": -1.83, "conduction": 4.41}}, "TASK": {"monolayer WSe₂": {"valence": 0.0, "conduction": 1.49}, "h-BN": {"valence": -1.32, "conduction": 4.56}}, "r²SCAN": {"monolayer WSe₂": {"valence": 0.0, "conduction": 1.41}, "h-BN": {"valence": -1.12, "conduction": 3.62}}, "G₀W₀ from HSE06, in the bulk crystal, on HSE06's scale, with no like correction to the defect's levels": {"known_error": "G₀W₀'s edges aren't shown to be better than the hybrids'. It has no vertex terms or vibrations, its gap of Si is 1.41 eV, or 26% over the 1.12 measured at room temperature, and a start from r²SCAN made seven crystals' gaps 6 to 15% narrower.", "h-BN": {"valence": -2.53, "conduction": 4.21}}}, "binding_energy_eV": {"against a free H atom": {"with both in charge +1": {"HSE06": 1.66, "HISS": 1.67, "r²SCAN": 1.75}, "with both in charge 0": {"HSE06": 3.97, "HISS": 4.07, "r²SCAN": 3.84}, "at the valence edge": {"HSE06": 2.3, "HISS": 2.16, "r²SCAN": 2.4}, "at mid-gap": {"HSE06": 3.17, "HISS": 3.06, "r²SCAN": 3.11}, "at the conduction edge": {"HSE06": 3.97, "HISS": 3.97, "r²SCAN": 3.81}}, "against interstitial H, as found at one place 3.3 Å into the h-BN": {"at the valence edge, where HSE06 gives that the charge +1": {"HSE06": 0.48, "r²SCAN": 0.75}, "at mid-gap, where HSE06 gives that the charge +1": {"HSE06": 2.23, "r²SCAN": 2.16}, "at the conduction edge, where HSE06 gives that the charge −1": {"HSE06": 3.23, "r²SCAN": 3.12}}}, "reaction_energy_at_mid-gap_eV": {"exchanging atoms with H₂ molecules": {"HSE06": -0.91, "HISS": -0.8, "r²SCAN": -0.77}}, "effect on the gap of monolayer WSe₂": {"bare, it has a deep level in the gap; with the passivant, it is neutral across the gap": ["HSE06"], "bare, it has the charge +1 across the gap, as a fixed charge or an ionised donor; with the passivant, it is neutral across the gap": ["HISS", "TASK", "r²SCAN"]}, "lowest_held_charges_as_the_Fermi_level_rises_through_that_gap": {"bare": {"HSE06": ["+1", "0"], "HISS": ["+1"], "TASK": ["+1"], "r²SCAN": ["+1"]}, "passivated": {"HSE06": ["0"], "HISS": ["0"], "TASK": ["0"], "r²SCAN": ["0"]}}, "charge_transition_levels_eV": {"bare": {"+1/0": {"HSE06": 1.67, "HISS": 1.91, "TASK": 1.66, "r²SCAN": 1.44}, "0/−1": {"HSE06": 2.23}}, "passivated": {"+2/+1, which are never the lowest together in HSE06": {"HSE06": 0.07, "HISS": 0.24, "TASK": 0.14, "r²SCAN": -0.09}, "+2/0": {"HSE06": -0.28, "HISS": -0.12, "TASK": -0.32, "r²SCAN": -0.37}, "+1/0, which are never the lowest together in HSE06": {"HSE06": -0.64, "HISS": -0.48, "TASK": -0.77, "r²SCAN": -0.65}}}, "agreement_of_the_functionals": {"spread_of_the_binding_energy_at_mid-gap": "0.11 eV, or 3% of HSE06's binding energy", "all_give_the_reaction_with_the_elements_one_sign": true}, "bare_at_mid-gap_in_HSE06": [{"charge": "+1", "net_spin_moment_mu_B": 0, "atoms": [{"atom": "B178", "bonds_angstrom": {"N200": 1.412, "N179": 1.412}, "bond_angles_degrees": [120.8], "iao_charge": 0.38, "iao_charge_in_the_clean_stack": 0.45}, {"atom": "B145", "bonds_angstrom": {"N146": 1.413, "N140": 1.413}, "bond_angles_degrees": [120.9], "iao_charge": 0.38, "iao_charge_in_the_clean_stack": 0.45}, {"atom": "B172", "bonds_angstrom": {"N194": 1.412, "N167": 1.414}, "bond_angles_degrees": [120.8], "iao_charge": 0.38, "iao_charge_in_the_clean_stack": 0.45}], "distances_across_the_defect_angstrom": {"B145–B172": 2.46, "B178–B172": 2.47, "B178–B145": 2.47}, "largest_move_of_a_host_atom_angstrom": {"within 5 Å": 1.91, "beyond": 1.91}, "included_correction_for_periodic_images_eV": 0.24}], "passivated_in_HSE06": [{"charge": "+2", "net_spin_moment_mu_B": 0, "atoms": [{"atom": "H217", "bonds_angstrom": {"B172": 1.425, "B178": 1.433}, "bond_angles_degrees": [132.9], "iao_charge": 0.0}], "new_bonds_angstrom": {"B145–N150": 1.62, "B172–H217": 1.42, "B178–H217": 1.43}, "largest_move_of_a_host_atom_angstrom": {"within 5 Å": 2.45, "beyond": 2.46}, "included_correction_for_periodic_images_eV": 0.82}, {"charge": "+1", "net_spin_moment_mu_B": 1, "atoms": [{"atom": "H217", "bonds_angstrom": {"B178": 1.223}, "iao_charge": 0.03}, {"atom": "B145", "bonds_angstrom": {"N140": 1.386, "N146": 1.398}, "bond_angles_degrees": [127.9], "iao_charge": 0.44, "iao_charge_in_the_clean_stack": 0.45}, {"atom": "B172", "bonds_angstrom": {"N167": 1.386, "N194": 1.399}, "bond_angles_degrees": [127.8], "iao_charge": 0.44, "iao_charge_in_the_clean_stack": 0.45}], "new_bonds_angstrom": {"B178–H217": 1.22}, "largest_move_of_a_host_atom_angstrom": {"within 5 Å": 1.45, "beyond": 1.44}, "hirshfeld_spins": {"B145": 0.27, "B172": 0.26, "B178": 0.09, "H217": 0.07}, "hyperfine_couplings_MHz": [{"atom": "H217", "isotope": "H-1", "isotropic": 170.2, "principal_values": [156.6, 161.4, 192.6]}, {"atom": "B145", "isotope": "B-11", "isotropic": 138.9, "principal_values": [120.9, 121.9, 173.9]}, {"atom": "B172", "isotope": "B-11", "isotropic": 136.2, "principal_values": [118.5, 119.4, 170.8]}, {"atom": "B178", "isotope": "B-11", "isotropic": 72.2, "principal_values": [64.4, 65.2, 87.1]}], "localised_orbitals": [{"eV": 0.56, "spin": "down", "filling": 0.0, "share_on_the_near_atoms": 0.86, "largest_shares": {"B145": 0.25, "B172": 0.25, "H217": 0.13, "B178": 0.07}}], "included_correction_for_periodic_images_eV": 0.22}, {"charge": "0", "net_spin_moment_mu_B": 0, "atoms": [{"atom": "H217", "bonds_angstrom": {"B172": 1.189}, "iao_charge": -0.01}], "new_bonds_angstrom": {"B145–B178": 2.09, "B172–H217": 1.19}, "largest_move_of_a_host_atom_angstrom": {"within 5 Å": 1.31, "beyond": 1.31}, "included_correction_for_periodic_images_eV": 0.0, "near_atoms_angstrom": {"H217": [0.0, 0.0, 0.0], "B172": [0.54, -0.62, 0.86], "N167": [0.0, -1.88, 1.26], "N194": [1.87, -0.26, 1.28], "B178": [-0.22, 1.87, 1.58], "B145": [-1.81, 0.5, 1.59], "Se43": [-0.15, 1.66, -1.96], "Se4": [1.52, -1.23, -1.97], "B139": [-1.41, -2.08, 1.4], "N140": [-2.28, -0.91, 1.52], "N200": [1.25, 2.13, 1.51], "B199": [2.27, 1.1, 1.42], "Se33": [-1.79, -1.22, -1.95], "B166": [0.92, -2.97, 1.42], "B193": [2.81, -1.34, 1.43], "N179": [-1.03, 3.06, 1.54], "N146": [-2.87, 1.47, 1.55]}}], "hydrogen's_vibrations_in_r²SCAN": {"charge": "0", "stretches_with_only_that_bond's_atoms_moving_per_cm": [{"bond": "B172–H217", "length_angstrom": 1.191, "with_H": {"harmonic": 2594, "anharmonic_fundamental": 2491}, "with_D": {"harmonic": 1912, "anharmonic_fundamental": 1855}}], "harmonic_modes_of_its_H_with_all_other_atoms_held_per_cm": [882, 1046, 2495], "their_zero_point_energy_eV": {"H": 0.274, "D": 0.194}}, "higher_forms_with_the_passivant": {"charge +2": {"r²SCAN": [{"eV_higher": 0.33, "net_spin_moment_mu_B": 0, "new_bonds_angstrom": {"B172–H217": 1.53, "B178–H217": 1.53}}, {"eV_higher": 0.93, "net_spin_moment_mu_B": 0, "new_bonds_angstrom": {"N194–H217": 1.07}}]}, "charge +1": {"r²SCAN": [{"eV_higher": 0.04, "net_spin_moment_mu_B": 1, "new_bonds_angstrom": {"B178–H217": 1.22}}, {"eV_higher": 1.31, "net_spin_moment_mu_B": 1, "new_bonds_angstrom": {"N140–H217": 1.04}}, {"eV_higher": 1.38, "net_spin_moment_mu_B": 1, "new_bonds_angstrom": {"N179–H217": 1.04}}, {"eV_higher": 1.43, "net_spin_moment_mu_B": 1, "new_bonds_angstrom": {"N200–H217": 1.04}}]}, "charge 0": {"r²SCAN": [{"eV_higher": 0.04, "net_spin_moment_mu_B": 0, "new_bonds_angstrom": {"B178–H217": 1.19}}, {"eV_higher": 0.07, "net_spin_moment_mu_B": 0, "new_bonds_angstrom": {"B145–H217": 1.19}}, {"eV_higher": 0.24, "net_spin_moment_mu_B": 0, "new_bonds_angstrom": {"B145–B178": 2.08, "B172–H217": 1.18}}, {"eV_higher": 0.3, "net_spin_moment_mu_B": 0, "new_bonds_angstrom": {"B145–H217": 1.18}}]}}, "charges_tried_and_not_held_with_the_passivant": {"r²SCAN": {"−2": "an electron lay in the stack's own empty states, wholly or in part", "−3": "an electron lay in the stack's own empty states, wholly or in part", "−4": "an electron lay in the stack's own empty states, wholly or in part"}}, "run_times": ["r²SCAN relaxation in our DFT code, 48 runs (215 to 217 atoms): 44 to 1,089 s each on 16 vCPUs (AMD EPYC, Intel Xeon).", "search of the defect's forms with the learned potential PET-MAD, 6 runs (215 to 217 atoms): 237 to 653 s each on 16 vCPUs (AMD EPYC).", "r²SCAN single point with a search for lower states in our DFT code, 10 runs (215 to 217 atoms): 155 to 1,382 s each on 16 vCPUs (AMD EPYC, Intel Xeon).", "r²SCAN rough single points on the proposed forms in our DFT code, 19 runs (215 to 217 atoms): 25 to 137 s each on 16 vCPUs (AMD EPYC, AMD EPYC 9755, Intel Xeon, Intel Xeon 6975P-C).", "relaxations with a learned potential, and not DFT, 18 runs (215 to 217 atoms): 6 to 22 s each on one shared H100.", "HSE06 relaxation in our DFT code, 4 runs (216 to 217 atoms): 590 to 932 s each on 16 vCPUs (AMD EPYC, Intel Xeon).", "HSE06 single point with a search for lower states in our DFT code (216 atoms): 38 s on one H200.", "HSE06 relaxation in our DFT code, 10 runs (215 to 217 atoms): 18 to 58 s each on one H100.", "HSE06 single point with a search for lower states in our DFT code, 9 runs (215 to 217 atoms): 33 to 70 s each on one H100.", "HISS single point with a search for lower states in our DFT code, 6 runs (215 to 216 atoms): 48 to 138 s each on one H100.", "HISS single point with a search for lower states in our DFT code (216 atoms): 53 s on one H200.", "TASK single point with a search for lower states in our DFT code, 6 runs (215 to 216 atoms): 12 to 28 s each on one H100.", "TASK single point with a search for lower states in our DFT code (216 atoms): 219 s on 16 vCPUs (AMD EPYC).", "r²SCAN relaxation in our DFT code, 45 runs (216 atoms): 12 to 53 s each on one H100.", "r²SCAN single point with a search for lower states in our DFT code, 5 runs (216 atoms): 14 to 18 s each on one H100.", "r²SCAN displacements of hydrogen in our DFT code (216 atoms): 471 s on 16 vCPUs (Intel Xeon 6975P-C)."]}